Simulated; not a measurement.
{"formula": "ScMg15", "space_group": "P-6m2", "property": "plasma frequency and Fermi velocity", "method": {"name": "r²SCAN", "program": "The DFT code and BoltzTraP2 26.3.1", "known_error": "In our tests on 28 metals, its plasma frequencies missed the measured ones by 13% in the median and were mostly too high, most of all in the magnets Fe and FeSn, at 1.7 and 2.6 times the measured."}, "notes": ["BoltzTraP2 interpolated the bands from 850 irreducible k-points. The sums over the Fermi surface are at 300 K, without spin–orbit coupling. The plasma frequency is Drude's, unscreened. All electrons are taken to have one mean free path λ, which isn't calculated. Correlations that make electrons heavier are left out."], "structure": {"cell": {"a": 6.414, "c": 10.217}, "sites": [["Sc", "1a", 0, 0, 0], ["Mg", "1b", 0, 0, 0.5], ["Mg", "2h", "1/3", "2/3", 0.2452], ["Mg", "3j", 0.5037, 0.4963, 0], ["Mg", "3k", 0.4991, 0.5009, 0.5], ["Mg", "6n", 0.8346, 0.1654, 0.2506]], "relaxed_in": "r²SCAN", "starting_structure": "a calculated one from the Alexandria database"}, "values": {"plasma_frequency_eV": 4.22, "rms_fermi_velocity_1e5_m_per_s": 6.09, "resistivity_times_mean_free_path_1e-16_ohm_m2": 18.3, "lowest_plasma_frequency_eV": 3.07, "highest_plasma_frequency_eV": 4.7, "resistivity_times_mean_free_path_along_best_axis_1e-16_ohm_m2": 15.3, "resistivity_times_mean_free_path_along_worst_axis_1e-16_ohm_m2": 30.6}, "ground_state": {"method": "r²SCAN", "program": "dft", "energy_above_hull_meV_per_atom": 6, "magnetic_order": "none"}, "notes_on_the_results": {"notes": ["The plasma frequency is 4.70 eV in the ab plane and 3.07 along c, with a root mean square of 4.22. On their own k-mesh, these sums have 0.42 states per eV and atom at the Fermi level.", "The resistivity times λ is 15.3 × 10⁻¹⁶ Ω m² in the ab plane and 30.6 along c, with a harmonic mean of 18.3."]}, "run_times": {"this_property": ["r²SCAN single point with band energies, 9 runs (16 atoms, 144 k-points): from 7 s (bands at 56 k-points) to 60 s (bands at 320 k-points) on 16 vCPUs (AMD EPYC), summing to 5.5 min.", "BoltzTraP2, band interpolation and Boltzmann transport, 5 runs (16 atoms, 11 bands): from 6 s (56 irreducible k-points) to 15 s (850 irreducible k-points) on 4 vCPUs (AMD EPYC), summing to 46 s.", "Together these used 91 vCPU-minutes."]}}